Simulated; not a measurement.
{"formula": "PuAmO3", "space_group": "Pnma", "property": "effective masses", "method": {"name": "r²SCAN without spin–orbit coupling or phonons, as the bare bands' conductivity masses, averaged over each edge's carriers at 300 K", "program": "The DFT code and BoltzTraP2 26.3.1"}, "notes": ["A carrier's mass is the harmonic mean over directions.", "The distance to the next band is the least at one k-point, among the states within 0.1 eV of the edge.", "A density-of-states mass is that of one band with both spins which would hold as many carriers.", "The moments are held in their order, which a real crystal may have lost at 300 K. Another order, even of nearly the same energy, can halve or double a heavy mass.", "In reality an actinide's 5f bands are much changed by spin–orbit coupling and by correlation, which are left out, so the figures for any edge that is made of them are only a rough guide.", "Coordinates of k are in the reciprocal axes of the conventional cell.", "The remaining notes are on the crystal's structure and ground state.", "Nearly all the compounds of Am from which the hull is built are copies of like elements' compounds, so a missing competing phase is likelier than usual.", "A partly filled 5f shell has several states in r²SCAN, and a calculation can end in one that is up to 0.1 eV per atom above the lowest, with another gap and another ranking of the magnetic orders. In our tests against measurement, r²SCAN bound trivalent americium too weakly, by about 0.8 eV for each Am atom, and tetravalent by 0.4. So it can make americium divalent where it really isn't.", "The ground state's moments on plutonium and americium are the spins alone, without the orbital moments that spin–orbit coupling brings. The real moments on plutonium and americium, and their order, may be quite different, or they may vanish.", "With spin–orbit coupling a gap in r²SCAN is usually too narrow, so it needn't be nearer the real one than the gap without.", "r²SCAN can choose the wrong magnetic order, or give one to a crystal that really has none."], "caution": "Some of these results are doubtful; see the notes after them.", "values": {"electron_mass_mₑ": 6.3, "electron_masses_by_direction_mₑ": {"along c": 4.2, "along a": 7.8, "along b": 9.1}, "electron_density_of_states_mass_mₑ": 6.7, "effective_density_of_conduction_states_at_300_K_per_cm3": 4.3e+20, "conduction_bottom_at": "near k = (0.19, 0.2, 0)", "distance_to_the_next_conduction_band_of_its_spin_eV": 0.0, "distance_to_the_conduction_bottom_of_the_other_spin_eV": 1.61, "hole_mass_mₑ": 15, "hole_masses_by_direction_mₑ": {"along c": 11, "along b": 16, "along a": 21}, "hole_density_of_states_mass_mₑ": 11, "effective_density_of_valence_states_at_300_K_per_cm3": 8.9e+20, "valence_top_at": "near k = (0, 0, 0.37)", "distance_to_the_next_valence_band_of_its_spin_eV": 0.0, "distance_to_the_valence_top_of_the_other_spin_eV": "over 3"}, "structure": {"cell": {"a": 6.147, "b": 8.588, "c": 5.876}, "sites": [["Pu", "4a", 0, 0, 0], ["Am", "4c", 0.0506, 0.25, 0.4799], ["O", "4c", 0.4347, 0.25, 0.6337], ["O", "8d", 0.2, 0.573, 0.6972]], "relaxed_in": "r²SCAN", "starting_structure": "a guess, made by putting other elements into another crystal's structure, with its cell estimated from like compounds, by learned potentials and a fit to DFT's volumes"}, "ground_state": {"method": "r²SCAN", "program": "dft", "energy_above_hull_meV_per_atom": 42, "magnetic_order": "ferromagnetic"}, "notes_on_the_results": {"notes": ["Spin–orbit coupling, which is left out, takes much of r²SCAN's gap, so the real masses may be far from these, and even several times lighter.", "Holes, whose edge lies at a point near k = (0, 0, 0.37): 10.6 mₑ along c, 16.3 along b and 20.9 along a, with a harmonic mean of 14.7. Their density-of-states mass, that of one band with both spins which would hold as many carriers as all their valleys do, is 10.8 mₑ. At the edge's own wavevector, the next band of its spin lies 0.08 eV lower. Among the states within 0.1 eV of the edge, that vertical distance falls to zero. The other spin's edge lies about 3.26 eV lower.", "HSE06 leaves no gap, so the real crystal may be a semimetal without these band edges.", "The remaining notes are on the crystal's structure and ground state.", "r²SCAN puts the filled 5f levels of plutonium and americium too high and the empty ones too low, so the real gap may be much wider than r²SCAN's, as it was by 1.5 to 2 eV in our tests of three dioxides."], "on_the_method": {"known_error": "We have no test on magnets or on bands as narrow as its electrons' and holes', whose masses depend strongly on the functional, and whose real carriers often hop as small polarons."}}, "run_times": {"this_property": ["r²SCAN single point with band energies, 9 runs (20 atoms, 144 k-points, spin-polarised): from 2.1 min (bands at 42 k-points) to 4.6 min (bands at 227 k-points) on 16 vCPUs (Intel Xeon), summing to 27 min.", "BoltzTraP2, band interpolation and Boltzmann transport (20 atoms, 32 bands, 492 irreducible k-points): 25 s on 4 vCPUs (AMD EPYC).", "Together these used 7.2 vCPU-hours."]}}